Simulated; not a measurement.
{"formula": "La2Mg3Sn2", "space_group": "C2/m", "property": "orbital make-up of the electronic states", "method": {"name": "r²SCAN, with Löwdin's projections of the states", "program": "our DFT code", "known_error": "In our tests on 61 crystals, our DFT code and VASP agreed within 0.05 eV on a centre and 1 point on a share nine times in ten, but another choice of orbitals often changes a share by 10 to 60% of itself, and typically moves a centre by 0.1 eV, or by 0.3 for an early metal's d and 0.7 for a metal's p."}, "notes": ["Our DFT code projects the states on free atoms' orbitals, made orthogonal by Löwdin's method, and our own script averages over energy, so counts and shares are approximate.", "A shell's centre is the mean energy of the middle 80% of its filled states, over all its element's atoms, and its marks are the means around their 10% and 90% points. Its count includes its share of the bonds, so a formally empty shell has one too.", "Energies are from the Fermi level, and states are counted down to −12 eV, or −17 for La 5d, Sn 5s and Sn 5p. A shell may have gaps between its marks, so its centre is a mean and needn't be a level. Weight in a distant band can pull a mark far out, and the centre too.", "Densities of states are of both spins, and are converged to about 5%, except beside narrow peaks and in dips. Those at the Fermi level are averaged over about 0.1 eV, so beside a steep edge they take in its tail.", "The rest of the states lies in shells that aren't named, such as most elements' outer s, or in no orbital, as between the atoms. Most metals' empty p shells aren't projected on, so their neighbours' counts and shares take in part of that weight.", "The d shell of La is wide enough to take in part of the neighbours' states, so its weight in the filled states and at the Fermi level can be too high.", "The f shell of La is empty in the free atom, so its count is mixed in from other states, and its weight in the filled states and at the Fermi level depends much on the projection.", "These states are calculated without spin–orbit coupling, which would split Sn 5p."], "values": {"filled_shells": {"La 5d": {"electrons_per_atom": 2.5, "centre_eV": -1.58, "lower_mark_eV": -5.0, "upper_mark_eV": -0.2}, "La 4f": {"electrons_per_atom": 0.1, "centre_eV": -1.19, "lower_mark_eV": -3.4, "upper_mark_eV": -0.1}, "Sn 5s": {"electrons_per_atom": 1.5, "centre_eV": -7.51, "lower_mark_eV": -8.3, "upper_mark_eV": -4.6}, "Sn 5p": {"electrons_per_atom": 3.6, "centre_eV": -2.2, "lower_mark_eV": -4.1, "upper_mark_eV": -0.8}}, "states_at_the_fermi_level_per_eV_per_atom": 0.65, "mean_states_per_eV_per_atom_in_ranges_from_the_fermi_level": {"−1.5 to 0 eV": 0.56, "−0.3 to 0 eV": 0.56, "0 to 0.3 eV": 0.6, "0 to 1.5 eV": 0.67}, "shares_at_the_fermi_level_percent": {"La 5d": 55, "Sn 5p": 16, "La 4f": 5, "Sn 5s": 1, "the rest": 23}, "states_at_the_fermi_level_per_eV_per_atom_of_its_element": {"La 5d": 1.26, "La 4f": 0.1, "Sn 5s": 0.027, "Sn 5p": 0.38}}, "structure": {"cell": {"a": 11.558, "b": 4.712, "c": 7.618, "beta": 111.56}, "sites": [["La", "4i", 0.3527, 0, 0.2229], ["Mg", "2a", 0, 0, 0], ["Mg", "4i", 0.1087, 0, 0.4306], ["Sn", "4i", 0.3491, 0, 0.7671]], "relaxed_in": "r²SCAN", "starting_structure": "a calculated one from the Alexandria database"}, "ground_state": {"method": "r²SCAN", "program": "our DFT code", "energy_above_hull_meV_per_atom": 80, "magnetic_order": "none"}, "notes_on_the_results": {"notes": ["Within 1.5 eV of the Fermi level the density of states, per eV and atom and averaged over about 0.1 eV, is highest (1.29) at the upper end of that range. Within 1.5 eV of the Fermi level it is lowest (0.35) at +0.55 eV."]}, "run_times": {"this_property": ["Our DFT code, r²SCAN single point with density of states (7 atoms, 320 k-points, 2,250-point k-mesh for the density of states): 28 s on 16 vCPUs (AMD EPYC)."]}}